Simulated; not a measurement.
{"formula": "TlBa3US6", "space_group": "R-3c", "property": "electric field gradients and quadrupole couplings", "method": {"name": "r²SCAN+rVV10", "program": "dft", "known_error": "In our tests on 74 crystals, none a known magnet or with a U, 83 quadrupole couplings lay typically 10% from the measured ones, but small ones can be far off, and in four salts with nearly degenerate d orbitals Fe's Mössbauer splittings were mostly 1.6 to 3 times too large."}, "notes": ["The gradients are for atoms at rest. Vzz is the tensor's principal value of largest size. A coupling is the size of eQVzz/h, for the isotope's tabulated quadrupole moment Q (Stone, IAEA, INDC(NDS)-0833, 2021).", "Spin–orbit coupling is left out, which can move the gradients at and beside Tl and U. In our tests it moved some heavy elements' by next to nothing, and Bi's in Bi₂Se₃ by over half.", "We haven't compared a gradient at Tl with measurement, so the known error doesn't cover it.", "The gradients are those of the magnetic state, whose order, uneven filling of the orbitals or slight distortion can give a site a gradient or an asymmetry that the structure's symmetry forbids. Where it makes a site's atoms differ, the largest is given. An NQR line leaves out the hyperfine field of that order, which would split it.", "The remaining notes are on the crystal's structure and ground state.", "A partly filled 5f shell has several states in r²SCAN, and a calculation can end in one that is up to 0.1 eV per atom above the lowest, with another gap and another ranking of the magnetic orders.", "The ground state's moments on uranium are the spins alone, without the orbital moments that spin–orbit coupling brings. The real moments on uranium, and their order, may be quite different, or they may vanish.", "r²SCAN puts the filled 5f levels of uranium too high and the empty ones too low, so the real gap may be much wider than r²SCAN's.", "With spin–orbit coupling a gap in r²SCAN+rVV10 is usually too narrow, so it needn't be nearer the real one than the gap without.", "r²SCAN+rVV10 can choose the wrong magnetic order, or give one to a crystal that really has none."], "structure": {"cell": {"a": 12.04, "c": 15.295}, "sites": [["Tl", "6a", 0, 0, 0.25], ["Ba", "18e", 0.3656, 0, 0.25], ["U", "6b", 0, 0, 0], ["S", "36f", 0.0265, 0.191, 0.4021]], "relaxed_in": "r²SCAN+rVV10", "starting_structure": "a guess, made by putting other elements into another crystal's structure, and relaxing or resizing it with learned potentials"}, "values": {"sites": {"Tl": {"Vzz_1e21_V_per_m2": -15.3, "asymmetry": 0.0}, "Ba": {"Vzz_1e21_V_per_m2": -7.91, "asymmetry": 0.03, "isotope": "137Ba", "quadrupole_coupling_size_MHz": 45.1, "highest_NQR_line_MHz": 22.6}, "U": {"Vzz_1e21_V_per_m2": null}, "S": {"Vzz_1e21_V_per_m2": -1.05, "asymmetry": 0.8, "Vzz_axis": "at 19° to its shortest bond (to U)", "isotope": "33S", "quadrupole_coupling_size_MHz": 1.76, "highest_NQR_line_MHz": 0.97}}}, "ground_state": {"method": "r²SCAN+rVV10", "program": "dft", "energy_above_hull_meV_per_atom": 0, "magnetic_order": "antiferromagnetic"}, "notes_on_the_results": {"notes": ["In 10²¹ V/m², Vzz comes out as +1.84 (asymmetry 0.00) at U. That isn't given as a value, since the f shell may be partly filled, and this calculation can't be relied on for which of its orbitals are filled.", "By Löwdin's projections, S's p orbital along the axis of Vzz holds 1.52 electrons, and the two across it 1.56 each on average. These counts move charge from anions to cations, so they compare only between sites with like neighbours, and to about 0.03 electron. In our tests an imbalance of under 0.2 electron followed the gradient poorly.", "The remaining notes are on the crystal's structure and ground state.", "The spins lie 7.4 Å or more apart and hardly couple, so they would be paramagnetic at all but the lowest temperatures."]}, "run_times": {"this_property": ["r²SCAN+rVV10 single point with electric field gradients (22 atoms, 54 k-points, spin-polarised): 49 s on 16 vCPUs (Intel Xeon).", "r²SCAN+rVV10 single point (22 atoms, 54 k-points, spin-polarised): 47 s on 16 vCPUs (Intel Xeon).", "Together these used 26 vCPU-minutes."]}}